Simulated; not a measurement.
{"formula": "HfPoSe4", "space_group": "P2/m", "property": "one free layer's structure and bands, and the energy to peel it off the crystal", "method": {"name": "r²SCAN+rVV10, with HSE06 for the gap that is marked so", "program": "dft", "known_error": "In our tests its exfoliation energies lay within the wide scatter of measurements for three crystals and 35% under the one measurement for a fourth, the gaps of 11 monolayers were on average a fifth narrower than tunnelling spectra give on a substrate (which itself narrows them), and the ionisation energies of three dichalcogenides were within 0.15 eV of the usual values on a substrate, so that with the narrow gaps their affinities came out 0.4 to 0.6 eV too large, while wide-gap BN's ionisation energy was 1.5 eV too small. Those tests were all without HSE06."}, "notes": ["X lies along the layer's a, and Y along its b.", "The layer's other figures leave out spin–orbit coupling.", "The shortest contact between the crystal's layers is Se–Se.", "The layer was relaxed with about 14 Å of vacuum between its images, keeping its symmetry, and wasn't tested for distortions or unstable vibrations. Its cell is converged to about 0.3% by its stress, with any steps made between relaxations in fixed cells.", "The space group and the ground state are the bulk crystal's, as are the sizes of the errors in the later notes, though their warnings about the method hold for the layer too.", "The remaining notes are on the crystal's structure and ground state.", "Nearly all the compounds of Po from which the hull is built are copies of like elements' compounds, so a missing competing phase is likelier than usual.", "Without spin–orbit coupling, the gap in r²SCAN+rVV10 of a compound of Pb, Bi or Po can be far wider than the real one, as it is in PbTe and Bi₂Te₃.", "With spin–orbit coupling a gap in r²SCAN+rVV10 is usually too narrow, so it needn't be nearer the real one than the gap without."], "caution": "Some of these results are doubtful; see the notes after them.", "values": {"exfoliation_energy_meV_per_Å2": 17.2, "exfoliation_energy_meV_per_atom": 77, "layer_band_gap_eV": 1.71, "layer_gap_is_direct": null, "layer_least_direct_gap_eV": 1.76, "layer_least_direct_gap_at": "Y", "layer_band_gap_hse06_eV": 1.95, "layer_band_gap_with_spin_orbit_eV": 1.05, "layer_ionisation_energy_eV": 6.18, "layer_electron_affinity_eV": 4.47, "layer_magnetic_order": "none", "layer_thickness_between_outermost_nuclei_Å": 3.25, "layer_strain_when_freed_percent": 0.0, "layer_spacing_in_the_crystal_Å": 6.2, "shortest_contact_between_layers_Å": 3.69}, "structure": {"free_layer": {"layer_group_in_its_standard_setting": "p2/m11", "cell": {"a": 3.884, "b": 6.878, "gamma": 90.0}, "columns": ["element", "x", "y", "height_Å"], "atoms": [["Hf", 0.0, 0.0, 0.0], ["Po", 0.5, 0.5, 0.0], ["Se", 0.0, 0.3114, -1.625], ["Se", 0.5, 0.8468, -1.55], ["Se", 0.5, 0.1532, 1.55], ["Se", 0.0, 0.6886, 1.625]], "relaxed_in": "r²SCAN+rVV10"}, "bulk_crystal": {"cell": {"a": 6.201, "b": 3.884, "c": 6.878, "beta": 90.76}, "sites": [["Hf", "1a", 0, 0, 0], ["Po", "1f", 0, 0.5, 0.5], ["Se", "2m", 0.2621, 0, 0.3141], ["Se", "2n", 0.2506, 0.5, 0.8501]], "relaxed_in": "r²SCAN+rVV10", "starting_structure": "a guess, made by putting other elements into another crystal's structure, with its cell estimated from like compounds, by learned potentials and a fit to DFT's volumes"}}, "ground_state": {"method": "r²SCAN+rVV10", "program": "dft", "energy_above_hull_meV_per_atom": 0, "magnetic_order": "none"}, "notes_on_the_results": {"notes": ["The layer's gap comes out indirect, with its valence top at Y and its conduction bottom at Γ, but by under 0.1 eV, too little for the method to settle.", "In HSE06, by the DFT code, at the same positions and without spin–orbit coupling, the layer's gap is 1.95 eV, indirect by 0.13 eV. The crystal's gap in HSE06 is 1.70 eV.", "In the DFT code's r²SCAN+rVV10, the layer's gap is 1.05 eV with spin–orbit coupling and 1.71 eV without."]}, "run_times": {"this_property": ["r²SCAN+rVV10 single point, 12 runs (6 atoms): from 11 s (120 k-points) to 44 s (24 k-points, cell with vacuum) on 4 vCPUs, summing to 4.4 min.", "r²SCAN+rVV10 relaxation in a fixed cell, 3 runs (6 atoms, 24 k-points, cell with vacuum, 3 steps): 50 s to 1.9 min each on 4 vCPUs, summing to 3.6 min.", "r²SCAN+rVV10 single point with band energies, 4 runs (6 atoms, cell with vacuum): from 14 s (20 k-points, bands at 53 k-points) to 24 s (20 k-points, bands at 82 k-points) on 16 vCPUs (Intel Xeon), summing to 73 s.", "HSE06 single point with band energies, 2 runs (6 atoms): 39 s (96 k-points, bands at 4 k-points) and 47 s (24 k-points, bands at 7 k-points, cell with vacuum) on 16 vCPUs (Intel Xeon).", "r²SCAN+rVV10+SOC single point with band energies, 2 runs (6 atoms, 16 k-points, cell with vacuum): 51 s (bands at 11 k-points) and 2.0 min (with a search for the band edges over many further k-points) on 16 vCPUs (Intel Xeon).", "Together these used 2.0 vCPU-hours."]}}